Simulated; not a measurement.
{"step": "MoI4* + H* → MoI3* + HI*", "covered_by": "H*, 9 in the cell, or 7.3 a nm²", "face": "tetragonal MoSi₂(112)", "about": "Part of a network of reactions for the thermal atomic layer deposition of MoSi2 on itself. The slab was cut from the crystal at rev-vdW-DF2's lattice (a = 3.215, c = 7.867 Å), and is 8.3 Å thick, with its lowest 57% of atoms held and Si outermost. In rev-vdW-DF2 it had the lowest surface energy of 19 endings of 9 low-index faces that aren't polar, each in its smallest cell, at chemical potentials midway between those of the film's equilibria with its two neighbouring solids. In rev-vdW-DF2's tests of this slab with Cl, CO and an adatom, a finer k-mesh than the energies' moved an energy of adsorption by up to 0.02 eV (1.8%), a wider cell (where the site was the same) by 0.03 eV (2.3%), and more held layers by 0.09 eV (7.4%), where the percentages are of those energies' mean size. Its outer atoms shift off their symmetric places, in patterns that lie within 0.02 eV a cell of one another. The film is taken to be this form of the crystal, though it may grow in another, or be amorphous.", "method": "Plane-wave PAW DFT in our DFT code. rev-vdW-DF2 made the structures and vibrations, from starts that learned potentials proposed, and r²SCAN+rVV10, optB88-vdW and RPBE are single points on those structures. optB88-vdW is close kin to rev-vdW-DF2, so their agreement shows little. RPBE has no dispersion, so it binds large fragments too weakly, to the slab and to each other. A star marks what is adsorbed. Energies are electronic, with no zero-point energy unless they say so. PET-MAD ran with D3 dispersion. The slab is Mo24Si60, with its lowest 48 atoms held, in a cell of 1.24 nm² by 25 Å, with a dipole correction. Its k-mesh is 2×2 shifted for structures and 3×3 for energies, which are extrapolated from a Gaussian smearing of 0.2 eV. Each energy had a search for lower electronic states. rev-vdW-DF2's also tested for a magnet, and the other methods have spin only where it found one. In a bond or a structure the slab's atoms are marked (s) and the layer's (l), and z is from the slab's highest atom under the layer alone. Atoms count as bonded within 1.22 times the sum of their covalent radii plus 0.1 Å, and hollows of different stacking aren't told apart. Wavenumbers are with the slab held still, so by the reduced mass the stretch of a bond to one of its atoms is too low, by up to about half where that atom is much the lighter. The layer is held still too, so the stretch of a heavy atom's bond to one of its light atoms can be several times too low. The layer's copies are spectators, and whatever the equation names is added to them. Every structure has that same count, which stay whole on the slab but are arranged anew, and its energy is taken against the layer alone, as its own search arranged it, which needn't be the lowest way. What is added can squeeze the spectators into the rest of a small cell, which can cost more than on a wide face at this coverage. Only a metal atom that is added, bare or in a complex, may bond to spectators, and not if one of its ligands is their like. Any other bond to one counts as another species, and so as another step. Whether such a layer would form, or last at a process's temperature, isn't tested here. Each reactant and product is at its lowest found, in a cell of its own with the whole layer. But MoI4* was sought by landing the free molecule, so a lower form may lie behind a barrier. A path may pass through such a form, and the values still count from the given one.", "the_layer_alone_in_rev-vdW-DF2": {"copies_by_their_bonds": {"H to 1 Si": 6, "H to 1 Mo and 1 Si": 3}}, "search": "The learned potential PET-MAD began 18 scans and 40 guesses with the bonds half made, tried tops in 112 further arrangements of the spectators, and refined the lowest. A further search put DFT's top on the clean face among the spectators. DFT tried only the lowest few paths, and a lower one may exist. Moves between sites, of the spectators too, are taken to be faster than the step.", "known_errors": ["Against 15 barriers of small molecules on Ru, Rh, Ir and NiAl, derived from measurements (three are those of functionals that match molecular beams, one of them RPBE), the mean absolute error was 0.41 eV (46% of the mean size) in rev-vdW-DF2, 0.50 (55%) in r²SCAN+rVV10, 0.35 (39%) in optB88-vdW and 0.16 (18%) in RPBE. On average rev-vdW-DF2 put the 7 from the gas 0.56 eV (77%) too low, the 5 splittings on the surface 0.29 eV (31%) too low and the 3 recombinations 0.28 eV (22%) too high. In rev-vdW-DF2, 29 differences between them of over 0.2 eV (0.87 on average) were 58% off, and 86% had the right sign. So rev-vdW-DF2 missed our pass mark (0.2 eV and 25%, with differences under 50% off and 85% right in sign). RPBE met it. Trends between faces are barely tested. No measured case had a halogen, a precursor or a large ligand, or was on Mo or a silicide.", "In all 26 whole reactions that were checked against tabulated enthalpies (of metal halides, carbonyls and RuO₄), all four methods put the way from the gaseous precursor to the film too far uphill, by a mean 1.6 to 1.9 eV a molecule (47% to 57% of the mean size). Their spread doesn't show this error, and how it's shared among the steps is unknown.", "That check is of clean faces. Among spectators only two values were checked, water's binding among O on Ru and CO's barrier to burning among O on Rh (with 0.44 of a layer, against the measured 0.5), and the mean absolute error was 0.18 eV (20% of the mean size) in rev-vdW-DF2, 0.33 (37%) in r²SCAN+rVV10, 0.18 (21%) in optB88-vdW and 0.27 (30%) in RPBE. These are too few for a pass.", "A lower arrangement may exist. A fragment that is no step's reactant has seldom had such a start.", "Of 161 random states and tops on covered faces, a search twice as long from another seed found one lower by over 0.1 eV for 29 (18%), by 1.12 eV at most, and only a higher one for 25. It found one for 1 of the 2 that had none.", "In 14 random cases with no spin in the narrower cells, VASP's r²SCAN+rVV10 gave the saddles' heights over their two ends within 0.008 eV of this program's on average (1.0% of their mean size), and 0.04 eV at worst."], "outcome": "On the lowest proposed path DFT couldn't converge this step's saddle, so the barrier is only an estimate, which may be too high or too low. The top is no stationary point: DFT relaxed it with its reacting coordinates held where PET-MAD's path was highest, and with springs on any other bond within the adsorbate that was about to part. ", "top_above_the_reactants_eV": {"clean": {"rev-vdW-DF2": 1.68, "r²SCAN+rVV10": 2.18, "optB88-vdW": 1.71, "RPBE": 1.83}}, "in_rev-vdW-DF2": {"apart": {"MoI4*": "Mo to 1 Mo and 2 Si; I to 1 Si (×3)", "H*": "H to 1 Si"}, "at_the_top": {"bonds_to_the_slab_Å": {"Mo1–Si(s)": [2.35, 2.41], "Mo1–Mo(s)": [3.11], "I3–Si(s)": [2.75], "I4–Si(s)": [2.56], "H6–Si(s)": [1.65]}, "own_bonds_Å": {"Mo1–I3": 2.75, "Mo1–I4": 2.88, "Mo1–I5": 2.71, "I2–H6": 1.99}, "bader_charge_e": -1.03, "bader_charges_e": {"Mo1": 0.57, "I2": -0.31, "I3": -0.26, "I4": -0.35, "I5": -0.37, "H6": -0.31}, "work_function_eV": {"the_layer_alone": 4.85, "with_it": 5.38}, "moment_of_the_cell_μB": 1.26, "wavenumbers_cm-1": "34i 7 15 28 43 49 59 82 88 96 106 123 176 189 219 512 539 1020", "to_the_nearest_spectators_Å": ["H6–H(l) 2.96", "I3–H(l) 3.06", "I2–H(l) 3.19"], "structure_Å": "Mo1 0.00 0.00 1.60; I2 0.19 -3.86 3.28; I3 2.64 -0.29 2.28; I4 -2.59 -0.97 2.43; I5 -0.20 1.95 3.48; H6 0.71 -4.84 1.63; Mo(s) -1.12 -0.12 -1.29; Si(s) 0.70 -1.65 -0.01; Si(s) 0.51 1.55 -0.09; Si(s) 3.19 -1.13 -0.28; Si(s) -2.90 -1.37 -0.08; Si(s) 1.08 -5.15 0.06; H(l) -1.73 -5.77 0.22; H(l) 4.86 -0.88 0.26; H(l) -1.03 -3.49 0.36"}}, "doubts": ["Some of these results are doubtful; see the notes after them."], "notes_on_the_results": {"doubts": ["MoI4*, with the layer, moves an atom of the slab by about 0.92 Å, so it doesn't simply lie on the face as that was cut.", "On PET-MAD 6 of 56 starts of MoI4* broke up, so it may split where it reaches the slab, as most of those starts put it in a ready hole in the layer. Its state is only the lowest that stayed whole.", "In rev-vdW-DF2 2 of 5 starts of MoI4* on the clean face didn't stay as they were.", "On PET-MAD 25 of 112 starts of MoI4* on the clean face broke up, so it may split as it lands. Its state is only the lowest that stayed whole.", "The top, with the layer, moves an atom of the slab by about 1.17 Å, so it doesn't simply lie on the face as that was cut."]}, "run_times": ["a search for a fragment's layers with the learned potential PET-MAD (113 atoms): 2,880 s on 16 vCPUs (AMD EPYC).", "anneals by molecular dynamics, and relaxations with a learned potential, and not DFT (93 atoms): 134 s on one shared H100.", "relaxations with a learned potential, and not DFT (93 atoms): 2 s on one shared H100.", "rev-vdW-DF2 relaxation of a slab in our DFT code, 5 runs (93 atoms): 46 to 128 s each on 16 vCPUs (AMD EPYC).", "rev-vdW-DF2 single point on a slab in our DFT code, with a search for lower electronic states, 4 runs (93 to 99 atoms): 22 to 460 s each on 16 vCPUs (AMD EPYC, Intel Xeon).", "a search for a fragment's poses with the learned potential PET-MAD (89 atoms): 1,385 s on 16 vCPUs (AMD EPYC).", "a search for a step's saddles with the learned potential PET-MAD, 3 runs (90 to 99 atoms): 1,444 to 4,327 s each on 16 vCPUs (AMD EPYC, Intel Xeon).", "a search for a fragment's poses among spectators with the learned potential PET-MAD (98 atoms): 730 s on 16 vCPUs (Intel Xeon).", "rev-vdW-DF2 search for a saddle and its ends in our DFT code, with the learned potential PET-MAD choosing the steps (99 atoms): 2,256 s on 16 vCPUs (AMD EPYC).", "r²SCAN+rVV10 single point on a slab in our DFT code, with a search for lower electronic states, 2 runs (93 to 99 atoms): 157 to 772 s each on 16 vCPUs (AMD EPYC, Intel Xeon).", "optB88-vdW single point on a slab in our DFT code, with a search for lower electronic states, 2 runs (93 to 99 atoms): 42 to 477 s each on 16 vCPUs (AMD EPYC, Intel Xeon).", "RPBE single point on a slab in our DFT code, with a search for lower electronic states, 2 runs (93 to 99 atoms): 32 to 170 s each on 16 vCPUs (AMD EPYC).", "rev-vdW-DF2 force constants of an adsorbate by finite differences in our DFT code (99 atoms): 914 s on 16 vCPUs (AMD EPYC)."]}